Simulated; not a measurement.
{"formula": "Na2H2P2O7·6H2O", "space_group": "C2/c", "property": "orbital make-up of the electronic states", "method": {"name": "r²SCAN+rVV10, with Löwdin's projections of the states", "program": "our DFT code", "known_error": "In our tests on 61 crystals, our DFT code and VASP agreed within 0.05 eV on a centre and 1 point on a share nine times in ten, but another choice of orbitals often changes a share by 10 to 60% of itself, and typically moves a centre by 0.1 eV, or by 0.3 for an early metal's d and 0.7 for a metal's p."}, "notes": ["Our DFT code projects the states on free atoms' orbitals, made orthogonal by Löwdin's method, and our own script averages over energy, so counts and shares are approximate.", "A shell's centre is the mean energy of the middle 80% of its filled states, over all its element's atoms, and its marks are the means around their 10% and 90% points. Its count includes its share of the bonds, so a formally empty shell has one too.", "What a shell has below the lowest energy that is counted, as in the 2s bands of N, O and F, is left out, so its count can be short.", "Energies are from the valence-band top, and states are counted down to −12 eV. A shell may have gaps between its marks, so its centre is a mean and needn't be a level. Weight in a distant band can pull a mark far out, and the centre too.", "The shares of the highest filled and the lowest empty state are means over any states that are degenerate with them. Those within 0.3 eV can differ, since a flatter band nearby can outweigh that state.", "The remaining notes are on the crystal's structure and ground state.", "The gap in r²SCAN+rVV10 is typically 20 to 30% too narrow, by our tests."], "caution": "Some of these results are doubtful; see the notes after them.", "values": {"filled_shells": {"H 1s": {"electrons_per_atom": 0.4, "centre_eV": -6.13, "lower_mark_eV": -7.4, "upper_mark_eV": -3.4}, "P 3p": {"electrons_per_atom": 1.1, "centre_eV": -5.0, "lower_mark_eV": -8.6, "upper_mark_eV": -1.8}, "O 2p": {"electrons_per_atom": 5.0, "centre_eV": -2.71, "lower_mark_eV": -6.7, "upper_mark_eV": -0.4}}, "shares_within_0.3_eV_of_the_valence_band_top_percent": {"O 2p": 98, "the rest": 1}, "shares_within_0.3_eV_of_the_conduction_band_bottom_percent": {"H 1s": 29, "O 2p": 3, "the rest": 68}, "shares_of_the_highest_filled_state_percent": {"O 2p": 99, "the rest": 1}, "shares_of_the_lowest_empty_state_percent": {"H 1s": 28, "O 2p": 2, "the rest": 70}}, "structure": {"cell": {"a": 13.878, "b": 6.814, "c": 13.16, "beta": 117.34}, "sites": [["Na", "8f", 0.2369, 0.3805, 0.2306], ["H", "8f", -0.0029, 0.4873, 0.8861], ["H", "8f", 0.0304, 0.1866, 0.6564], ["H", "8f", 0.0564, 0.3312, 0.98], ["H", "8f", 0.1599, 0.3804, 0.8776], ["H", "8f", 0.1782, 0.2684, 0.5554], ["H", "8f", 0.2126, 0.123, 0.4024], ["H", "8f", 0.217, 0.0718, 0.0674], ["P", "8f", 0.003, 0.1314, 0.1394], ["O", "4e", 0, 0.2258, 0.25], ["O", "8f", 0.0379, 0.3638, 0.8997], ["O", "8f", 0.0622, 0.285, 0.1077], ["O", "8f", 0.074, 0.0586, 0.6848], ["O", "8f", 0.1107, 0.0826, 0.4477], ["O", "8f", 0.2223, 0.3834, 0.862], ["O", "8f", 0.2291, 0.3506, 0.618]], "relaxed_in": "r²SCAN+rVV10", "starting_structure": "a measured one from the Crystallography Open Database"}, "ground_state": {"method": "r²SCAN+rVV10", "program": "our DFT code", "energy_above_hull_meV_per_atom": 3, "magnetic_order": "none"}, "notes_on_the_results": {"notes": ["The rest of the states lies in shells that aren't named, such as most elements' outer s, or in no orbital, as between the atoms. At the conduction-band bottom it is so large that the named shells are a poor description. Most metals' empty p shells aren't projected on, so their neighbours' counts and shares take in part of that weight."]}, "run_times": {"this_property": ["Our DFT code, r²SCAN+rVV10 single point with density of states (62 atoms, 5×5×5 k-mesh, 10×10×10 k-mesh for the density of states): 3.7 min on 16 vCPUs (AMD EPYC)."]}}